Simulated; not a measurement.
{"material": "CdS₀.₅Se₀.₅/In₀.₅Al₀.₅As₀.₆₈₇₅Sb₀.₃₁₂₅ on GaSb(110)", "family": "junctions between semiconductors of different families", "design": {"substrate": "GaSb", "face": "110", "first": "CdS0.5Se0.5", "second": "In0.5Al0.5As0.6875Sb0.3125"}, "junction": "CdS₀.₅Se₀.₅/In₀.₅Al₀.₅As₀.₆₈₇₅Sb₀.₃₁₂₅ on GaSb(110)", "substrate": "GaSb", "face": "110", "method": "VASP. Each layer is strained to the substrate's lattice and relaxed in r²SCAN+rVV10. Its band edges are HSE06's, plus the shift that spin–orbit coupling gives the valence edge in r²SCAN. A superlattice of the two, relaxed in r²SCAN, lines them up. An alloy's conduction edge is the centre of its lowest unfolded valley. Its valence edge comes from the centre of its cell's three top levels, split again by the standard three-band formula, with its parents' calculated splitting under this strain and the cell's own strength of spin–orbit coupling.", "check_against_measurements": {"summary": "Against 14 measured junctions between families, the barrier for holes missed by 0.38 eV on average and by up to 0.75. Ten have germanium or its tin alloy as one side, six of them from one laboratory, and all ten steps came out too large in size. Only two join a III–V to a II–VI, and both came out about 0.2 eV too small. The other two, with silicon and copper chloride, came out 0.6 eV too small, and silicon-rich layers were left out of these rules after that was seen. Ten were measured on (001), where the offset depends on the interface's make-up, and all were calculated on (110). Barriers for electrons missed by 0.34 on average, their changes were no better than predicting none, and the gaps weren't scored.", "properties": {"barrier for holes": {"bar": "missed, with values 0.38 eV off on average against a bar of 0.34, though its error in a change is 0.17 where predicting no change has 0.49", "least_change_taken_as_resolved": "0.65 eV"}}, "failed": {"barrier for electrons": "an error in a change of 0.34 eV, against a bar of 0.17 and 0.33 for predicting no change"}}, "limits": "The atoms are at rest and the interfaces abrupt. Each layer is taken as coherent and uniform, whether or not it could be grown so. This method's gaps are mostly too small, by up to about 0.3 eV in cubic III–V compounds, 0.5 in cubic II–VI ones and 0.9 in ZnO, so it can close a narrow gap that is really open. Real interfaces between families mix and dope each other, which is left out. Against the centre of the top levels in cells of 256 atoms, in r²SCAN without spin–orbit coupling, an alloy's valence edge was mostly within 0.04 eV, but up to 0.12 too low in alloys of very unlike anions, whose highest, partly localised level lay up to 0.18 above it. The small cell also mixes the valleys, so the conduction edge can lie 0.3 eV above the cell's lowest level, and is then uncertain by about 0.1.", "definition": "A barrier is the step in energy that a carrier meets in passing from the first layer into the second, as the mean of the superlattice's two interfaces. For electrons it is the second layer's conduction edge less the first's, and for holes the first layer's valence edge less the second's.", "barriers_eV": {"HSE06": {"electrons": 0.416, "holes": -1.095}, "HSE06 with spin–orbit coupling": {"electrons": 0.416, "holes": -1.154}}, "alignment_as_calculated": "of type II, with electrons in the first layer and holes in the second, whose edges lie 0.39 eV apart (within the method's error of touching), though its smaller barrier is near enough to zero for the method's error to change the type", "first_layer": {"material": "CdS0.5Se0.5", "cell": "one special quasirandom structure of 32 atoms", "unstrained_a_by_Vegards_law_A": 5.989, "mean_strain_in_plane_percent": 2.0, "strain_along_growth_axis_percent": -2.09, "mean_tensile_stress_in_plane_GPa": 1.7, "mean_bond_lengths_A": {"Cd–S": 2.565, "Cd–Se": 2.659}, "band_gap_eV": {"HSE06": 1.585, "HSE06 with spin–orbit coupling": 1.544}, "HSE06_valleys_above_conduction_edge_eV": {"Γ": [0.0], "L": [1.81, 1.81, 2.04, 2.04], "X": [2.47, 2.47, 2.41], "Δ": [2.57, 2.57, 2.49]}, "splitting_of_top_two_valence_bands_from_its_parents_under_this_strain_eV": 0.134, "small_cells_own_highest_level_above_the_valence_edge_eV": 0.021, "structure_before_relaxing": {"cell_A": [[8.639, 0.0, 0.0], [0.0, 12.218, 0.0], [0.0, 0.0, 8.37]], "symbols": ["Cd", "S", "Cd", "S", "Cd", "S", "Cd", "S", "Cd", "Se", "Cd", "S", "Cd", "S", "Cd", "Se", "Cd", "Se", "Cd", "S", "Cd", "S", "Cd", "Se", "Cd", "Se", "Cd", "Se", "Cd", "Se", "Cd", "Se"], "positions_A": [[0.0, 0.0, 1.046], [0.0, 1.527, 3.139], [2.16, 3.054, 3.139], [2.16, 4.582, 1.046], [0.0, 0.0, 5.231], [0.0, 1.527, 7.323], [2.16, 3.054, 7.323], [2.16, 4.582, 5.231], [0.0, 6.109, 1.046], [0.0, 7.636, 3.139], [2.16, 9.164, 3.139], [2.16, 10.691, 1.046], [0.0, 6.109, 5.231], [0.0, 7.636, 7.323], [2.16, 9.164, 7.323], [2.16, 10.691, 5.231], [4.32, 0.0, 1.046], [4.32, 1.527, 3.139], [6.48, 3.054, 3.139], [6.48, 4.582, 1.046], [4.32, 0.0, 5.231], [4.32, 1.527, 7.323], [6.48, 3.054, 7.323], [6.48, 4.582, 5.231], [4.32, 6.109, 1.046], [4.32, 7.636, 3.139], [6.48, 9.164, 3.139], [6.48, 10.691, 1.046], [4.32, 6.109, 5.231], [4.32, 7.636, 7.323], [6.48, 9.164, 7.323], [6.48, 10.691, 5.231]]}, "structure_after_relaxing": {"cell_A": [[8.639, 0.0, 0.0], [0.0, 12.218, 0.0], [0.0, 0.0, 8.293]], "symbols": ["Cd", "S", "Cd", "S", "Cd", "S", "Cd", "S", "Cd", "Se", "Cd", "S", "Cd", "S", "Cd", "Se", "Cd", "Se", "Cd", "S", "Cd", "S", "Cd", "Se", "Cd", "Se", "Cd", "Se", "Cd", "Se", "Cd", "Se"], "positions_A": [[0.065, 0.047, 1.033], [0.023, 1.586, 3.086], [2.095, 3.099, 3.106], [2.14, 4.572, 1.014], [0.002, 0.12, 5.185], [0.02, 1.592, 7.279], [2.158, 3.027, 7.262], [2.136, 4.562, 5.207], [0.0, 6.006, 0.977], [0.022, 7.623, 3.089], [2.159, 9.208, 3.046], [2.137, 10.752, 1.011], [0.067, 6.078, 5.245], [0.023, 7.62, 7.282], [2.093, 9.136, 7.318], [2.138, 10.751, 5.205], [4.252, -0.021, 0.976], [4.3, 1.594, 3.088], [6.547, 3.03, 3.048], [6.501, 4.571, 1.012], [4.32, 0.05, 5.247], [4.299, 1.594, 7.282], [6.479, 2.96, 7.315], [6.5, 4.575, 5.204], [4.322, 5.939, 1.031], [4.296, 7.622, 3.086], [6.478, 9.137, 3.108], [6.499, 10.76, 1.014], [4.25, 6.009, 5.187], [4.3, 7.633, 7.279], [6.549, 9.067, 7.261], [6.503, 10.754, 5.208]]}}, "second_layer": {"material": "In0.5Al0.5As0.6875Sb0.3125", "cell": "one special quasirandom structure of 32 atoms", "unstrained_a_by_Vegards_law_A": 6.023, "mean_strain_in_plane_percent": 1.43, "strain_along_growth_axis_percent": -0.92, "mean_tensile_stress_in_plane_GPa": 2.0, "mean_bond_lengths_A": {"Al–As": 2.506, "Al–Sb": 2.66, "In–As": 2.665, "In–Sb": 2.792}, "band_gap_eV": {"HSE06": 0.906, "HSE06 with spin–orbit coupling": 0.806}, "HSE06_valleys_above_conduction_edge_eV": {"Γ": [0.0], "L": [0.52, 0.56, 0.71, 0.71], "X": [0.88, 0.88, 0.78], "Δ": [0.91, 0.92, 0.84]}, "splitting_of_top_two_valence_bands_from_its_parents_under_this_strain_eV": 0.119, "small_cells_own_highest_level_above_the_valence_edge_eV": 0.027, "structure_before_relaxing": {"cell_A": [[8.639, 0.0, 0.0], [0.0, 12.218, 0.0], [0.0, 0.0, 8.446]], "symbols": ["In", "As", "Al", "As", "In", "As", "In", "As", "In", "Sb", "In", "As", "Al", "Sb", "In", "As", "In", "As", "Al", "As", "Al", "As", "Al", "Sb", "Al", "As", "Al", "Sb", "Al", "Sb", "In", "As"], "positions_A": [[0.0, 0.0, 1.056], [0.0, 1.527, 3.167], [2.16, 3.054, 3.167], [2.16, 4.582, 1.056], [0.0, 0.0, 5.279], [0.0, 1.527, 7.39], [2.16, 3.054, 7.39], [2.16, 4.582, 5.279], [0.0, 6.109, 1.056], [0.0, 7.636, 3.167], [2.16, 9.164, 3.167], [2.16, 10.691, 1.056], [0.0, 6.109, 5.279], [0.0, 7.636, 7.39], [2.16, 9.164, 7.39], [2.16, 10.691, 5.279], [4.32, 0.0, 1.056], [4.32, 1.527, 3.167], [6.48, 3.054, 3.167], [6.48, 4.582, 1.056], [4.32, 0.0, 5.279], [4.32, 1.527, 7.39], [6.48, 3.054, 7.39], [6.48, 4.582, 5.279], [4.32, 6.109, 1.056], [4.32, 7.636, 3.167], [6.48, 9.164, 3.167], [6.48, 10.691, 1.056], [4.32, 6.109, 5.279], [4.32, 7.636, 7.39], [6.48, 9.164, 7.39], [6.48, 10.691, 5.279]]}, "structure_after_relaxing": {"cell_A": [[8.639, 0.0, 0.0], [0.0, 12.218, 0.0], [0.0, 0.0, 8.44]], "symbols": ["In", "As", "Al", "As", "In", "As", "In", "As", "In", "Sb", "In", "As", "Al", "Sb", "In", "As", "In", "As", "Al", "As", "Al", "As", "Al", "Sb", "Al", "As", "Al", "Sb", "Al", "Sb", "In", "As"], "positions_A": [[0.058, 0.125, 1.102], [0.025, 1.76, 3.168], [2.197, 3.057, 3.194], [2.277, 4.501, 1.179], [-0.041, 0.073, 5.224], [-0.082, 1.649, 7.384], [2.211, 3.078, 7.347], [2.196, 4.591, 5.14], [-0.033, 5.885, 1.099], [-0.072, 7.659, 3.261], [2.275, 9.213, 3.183], [2.182, 10.803, 1.081], [0.119, 5.94, 5.231], [0.055, 7.546, 7.296], [2.212, 9.314, 7.369], [2.275, 10.901, 5.25], [4.273, 0.151, 1.082], [4.301, 1.647, 3.276], [6.451, 2.976, 3.115], [6.35, 4.397, 1.079], [4.337, 0.092, 5.237], [4.408, 1.54, 7.272], [6.435, 2.983, 7.45], [6.474, 4.532, 5.27], [4.34, 5.942, 1.192], [4.378, 7.526, 3.166], [6.325, 9.103, 3.294], [6.466, 10.655, 1.157], [4.235, 6.034, 5.151], [4.274, 7.429, 7.405], [6.437, 9.172, 7.243], [6.335, 10.779, 5.139]]}}, "superlattice_before_relaxing": {"cell_A": [[8.639, 0.0, 0.0], [0.0, 12.218, 0.0], [0.0, 0.0, 33.465]], "symbols": ["Cd", "S", "Cd", "S", "Cd", "S", "Cd", "S", "Cd", "Se", "Cd", "S", "Cd", "S", "Cd", "Se", "Cd", "Se", "Cd", "S", "Cd", "S", "Cd", "Se", "Cd", "Se", "Cd", "Se", "Cd", "Se", "Cd", "Se", "Cd", "S", "Cd", "S", "Cd", "S", "Cd", "S", "Cd", "Se", "Cd", "S", "Cd", "S", "Cd", "Se", "Cd", "Se", "Cd", "S", "Cd", "S", "Cd", "Se", "Cd", "Se", "Cd", "Se", "Cd", "Se", "Cd", "Se", "In", "As", "Al", "As", "In", "As", "In", "As", "In", "Sb", "In", "As", "Al", "Sb", "In", "As", "In", "As", "Al", "As", "Al", "As", "Al", "Sb", "Al", "As", "Al", "Sb", "Al", "Sb", "In", "As", "In", "As", "Al", "As", "In", "As", "In", "As", "In", "Sb", "In", "As", "Al", "Sb", "In", "As", "In", "As", "Al", "As", "Al", "As", "Al", "Sb", "Al", "As", "Al", "Sb", "Al", "Sb", "In", "As"], "positions_A": [[0.065, 0.047, 1.033], [0.023, 1.586, 3.086], [2.095, 3.099, 3.106], [2.14, 4.572, 1.014], [0.002, 0.12, 5.185], [0.02, 1.592, 7.279], [2.158, 3.027, 7.262], [2.136, 4.562, 5.207], [0.0, 6.006, 0.977], [0.022, 7.623, 3.089], [2.159, 9.208, 3.046], [2.137, 10.752, 1.011], [0.067, 6.078, 5.245], [0.023, 7.62, 7.282], [2.093, 9.136, 7.318], [2.138, 10.751, 5.205], [4.252, 12.197, 0.976], [4.3, 1.594, 3.088], [6.547, 3.03, 3.048], [6.501, 4.571, 1.012], [4.32, 0.05, 5.247], [4.299, 1.594, 7.282], [6.479, 2.96, 7.315], [6.5, 4.575, 5.204], [4.322, 5.939, 1.031], [4.296, 7.622, 3.086], [6.478, 9.137, 3.108], [6.499, 10.76, 1.014], [4.25, 6.009, 5.187], [4.3, 7.633, 7.279], [6.549, 9.067, 7.261], [6.503, 10.754, 5.208], [0.065, 0.047, 9.326], [0.023, 1.586, 11.379], [2.095, 3.099, 11.399], [2.14, 4.572, 9.307], [0.002, 0.12, 13.478], [0.02, 1.592, 15.573], [2.158, 3.027, 15.555], [2.136, 4.562, 13.5], [0.0, 6.006, 9.27], [0.022, 7.623, 11.382], [2.159, 9.208, 11.339], [2.137, 10.752, 9.304], [0.067, 6.078, 13.539], [0.023, 7.62, 15.575], [2.093, 9.136, 15.611], [2.138, 10.751, 13.498], [4.252, 12.197, 9.269], [4.3, 1.594, 11.381], [6.547, 3.03, 11.341], [6.501, 4.571, 9.305], [4.32, 0.05, 13.54], [4.299, 1.594, 15.575], [6.479, 2.96, 15.608], [6.5, 4.575, 13.497], [4.322, 5.939, 9.324], [4.296, 7.622, 11.379], [6.478, 9.137, 11.401], [6.499, 10.76, 9.307], [4.25, 6.009, 13.48], [4.3, 7.633, 15.572], [6.549, 9.067, 15.554], [6.503, 10.754, 13.501], [0.058, 0.125, 17.688], [0.025, 1.76, 19.754], [2.197, 3.057, 19.78], [2.277, 4.501, 17.766], [8.599, 0.073, 21.81], [8.558, 1.649, 23.971], [2.211, 3.078, 23.933], [2.196, 4.591, 21.726], [8.606, 5.885, 17.685], [8.567, 7.659, 19.847], [2.275, 9.213, 19.769], [2.182, 10.803, 17.667], [0.119, 5.94, 21.817], [0.055, 7.546, 23.882], [2.212, 9.314, 23.955], [2.275, 10.901, 21.836], [4.273, 0.151, 17.668], [4.301, 1.647, 19.862], [6.451, 2.976, 19.701], [6.35, 4.397, 17.665], [4.337, 0.092, 21.823], [4.408, 1.54, 23.858], [6.435, 2.983, 24.037], [6.474, 4.532, 21.856], [4.34, 5.942, 17.778], [4.378, 7.526, 19.752], [6.325, 9.103, 19.88], [6.466, 10.655, 17.743], [4.235, 6.034, 21.738], [4.274, 7.429, 23.991], [6.437, 9.172, 23.829], [6.335, 10.779, 21.726], [0.058, 0.125, 26.128], [0.025, 1.76, 28.193], [2.197, 3.057, 28.22], [2.277, 4.501, 26.205], [8.599, 0.073, 30.249], [8.558, 1.649, 32.41], [2.211, 3.078, 32.372], [2.196, 4.591, 30.165], [8.606, 5.885, 26.125], [8.567, 7.659, 28.286], [2.275, 9.213, 28.208], [2.182, 10.803, 26.106], [0.119, 5.94, 30.257], [0.055, 7.546, 32.322], [2.212, 9.314, 32.395], [2.275, 10.901, 30.275], [4.273, 0.151, 26.108], [4.301, 1.647, 28.302], [6.451, 2.976, 28.14], [6.35, 4.397, 26.105], [4.337, 0.092, 30.262], [4.408, 1.54, 32.297], [6.435, 2.983, 32.476], [6.474, 4.532, 30.295], [4.34, 5.942, 26.218], [4.378, 7.526, 28.192], [6.325, 9.103, 28.32], [6.466, 10.655, 26.183], [4.235, 6.034, 30.177], [4.274, 7.429, 32.431], [6.437, 9.172, 32.269], [6.335, 10.779, 30.165]]}, "superlattice_after_relaxing": {"cell_A": [[8.639, 0.0, 0.0], [0.0, 12.218, 0.0], [0.0, 0.0, 33.465]], "symbols": ["Cd", "S", "Cd", "S", "Cd", "S", "Cd", "S", "Cd", "Se", "Cd", "S", "Cd", "S", "Cd", "Se", "Cd", "Se", "Cd", "S", "Cd", "S", "Cd", "Se", "Cd", "Se", "Cd", "Se", "Cd", "Se", "Cd", "Se", "Cd", "S", "Cd", "S", "Cd", "S", "Cd", "S", "Cd", "Se", "Cd", "S", "Cd", "S", "Cd", "Se", "Cd", "Se", "Cd", "S", "Cd", "S", "Cd", "Se", "Cd", "Se", "Cd", "Se", "Cd", "Se", "Cd", "Se", "In", "As", "Al", "As", "In", "As", "In", "As", "In", "Sb", "In", "As", "Al", "Sb", "In", "As", "In", "As", "Al", "As", "Al", "As", "Al", "Sb", "Al", "As", "Al", "Sb", "Al", "Sb", "In", "As", "In", "As", "Al", "As", "In", "As", "In", "As", "In", "Sb", "In", "As", "Al", "Sb", "In", "As", "In", "As", "Al", "As", "Al", "As", "Al", "Sb", "Al", "As", "Al", "Sb", "Al", "Sb", "In", "As"], "positions_A": [[0.057, 0.047, 0.978], [0.026, 1.433, 3.145], [2.102, 2.923, 3.133], [2.152, 4.382, 1.005], [0.005, -0.067, 5.22], [0.02, 1.429, 7.298], [2.163, 2.866, 7.271], [2.141, 4.408, 5.217], [-0.004, 5.843, 1.003], [0.021, 7.439, 3.136], [2.159, 9.03, 2.993], [2.156, 10.73, 1.043], [0.071, 5.917, 5.301], [0.023, 7.461, 7.321], [2.097, 8.974, 7.312], [2.139, 10.559, 5.177], [4.272, 12.222, 0.883], [4.296, 1.431, 3.128], [6.539, 2.832, 3.052], [6.474, 4.305, 0.909], [4.318, -0.141, 5.266], [4.3, 1.424, 7.288], [6.477, 2.804, 7.295], [6.5, 4.42, 5.176], [4.314, 5.825, 0.956], [4.299, 7.436, 3.08], [6.48, 8.956, 3.06], [6.492, 10.696, 1.031], [4.252, 5.861, 5.217], [4.303, 7.464, 7.32], [6.548, 8.908, 7.251], [6.503, 10.567, 5.176], [0.063, -0.111, 9.352], [0.024, 1.414, 11.416], [2.103, 2.918, 11.409], [2.145, 4.404, 9.326], [0.005, -0.03, 13.538], [0.02, 1.555, 15.582], [2.178, 3.05, 15.68], [2.138, 4.405, 13.492], [-0.0, 5.836, 9.302], [0.022, 7.483, 11.385], [2.164, 9.063, 11.335], [2.14, 10.596, 9.298], [0.076, 5.907, 13.506], [0.044, 7.445, 15.558], [2.092, 9.046, 15.69], [2.138, 10.584, 13.508], [4.254, 12.047, 9.292], [4.305, 1.414, 11.423], [6.545, 2.854, 11.338], [6.497, 4.401, 9.304], [4.319, -0.122, 13.597], [4.297, 1.533, 15.572], [6.461, 2.975, 15.701], [6.506, 4.428, 13.474], [4.323, 5.788, 9.384], [4.295, 7.465, 11.457], [6.474, 8.993, 11.393], [6.497, 10.602, 9.297], [4.251, 5.826, 13.545], [4.293, 7.417, 15.718], [6.564, 8.93, 15.602], [6.506, 10.585, 13.51], [0.071, 0.153, 17.731], [0.023, 1.915, 19.696], [2.194, 3.234, 19.763], [2.287, 4.665, 17.764], [8.595, 0.254, 21.786], [8.555, 1.814, 23.952], [2.207, 3.241, 23.934], [2.193, 4.74, 21.726], [8.629, 6.03, 17.7], [8.572, 7.85, 19.822], [2.283, 9.4, 19.802], [2.176, 10.83, 17.608], [0.115, 6.094, 21.776], [0.053, 7.706, 23.846], [2.207, 9.477, 23.956], [2.274, 11.088, 21.855], [4.253, 0.178, 17.727], [4.298, 1.8, 19.831], [6.449, 3.154, 19.699], [6.351, 4.634, 17.74], [4.338, 0.27, 21.819], [4.408, 1.711, 23.852], [6.436, 3.148, 24.046], [6.472, 4.681, 21.869], [4.333, 6.114, 17.784], [4.373, 7.705, 19.748], [6.319, 9.289, 19.894], [6.466, 10.721, 17.692], [4.233, 6.187, 21.708], [4.268, 7.59, 23.954], [6.433, 9.331, 23.825], [6.333, 10.956, 21.739], [0.057, 0.282, 26.102], [0.024, 1.93, 28.154], [2.192, 3.234, 28.206], [2.275, 4.673, 26.193], [8.592, 0.227, 30.188], [8.547, 1.68, 32.396], [2.182, 3.065, 32.259], [2.19, 4.748, 30.174], [8.604, 6.057, 26.103], [8.565, 7.798, 28.291], [2.273, 9.354, 28.207], [2.18, 10.956, 26.111], [0.106, 6.107, 30.29], [0.039, 7.667, 32.402], [2.178, 9.425, 32.323], [2.271, 11.068, 30.258], [4.273, 0.306, 26.09], [4.295, 1.814, 28.27], [6.448, 3.144, 28.132], [6.351, 4.566, 26.101], [4.343, 0.259, 30.227], [4.425, 1.617, 32.287], [6.468, 3.041, 32.439], [6.47, 4.672, 30.308], [4.341, 6.102, 26.174], [4.38, 7.673, 28.136], [6.325, 9.247, 28.31], [6.466, 10.81, 26.182], [4.241, 6.197, 30.125], [4.279, 7.626, 32.329], [6.461, 9.316, 32.227], [6.337, 10.937, 30.144]]}, "run_times": ["r²SCAN+rVV10 relaxation of a strained layer in VASP, 2 runs (32 atoms): 2,289 to 2,314 s each on 16 vCPUs (AMD EPYC).", "r²SCAN and HSE06 levels of a strained layer in VASP, 2 runs (32 atoms): 2,272 to 2,750 s each on 16 vCPUs (AMD EPYC, Intel Xeon).", "r²SCAN levels of a strained layer, without and with spin–orbit coupling, in VASP, 2 runs (32 atoms): 582 to 1,036 s each on 16 vCPUs (AMD EPYC, Intel Xeon).", "r²SCAN relaxation of the superlattice in VASP (128 atoms): 4,362 s on 60 vCPUs (AMD EPYC)."]}